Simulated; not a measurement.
{"series": "A free film of a compound in the phase antipolar orthorhombic (Pbca) with (100) faces, 2 layers of cations thick, at its crystal's own lattice, bare", "what_changes": "the compound", "about": "These values are gathered from the members' own records, and the series may have further members that aren't given here. A pair of members is compared in the methods that have both. The methods disagree on it if two put it in opposite orders, each by more than any stated margin, and it's otherwise too close to tell if one is within that margin. Signs are counted likewise. A percentage is null where the mean size is within the margin. Agreement between methods doesn't show that they're right.", "quantities": [{"quantity": "the mean surface energy of its two faces, in J/m²", "methods_and_checks": ["Single points, in VASP unless another code is named, on r²SCAN+rVV10 structures that the learned potential PET-MAD searched, at 0 K with static nuclei. One-shot HSE06 is HSE06's energy and levels on r²SCAN+rVV10's orbitals, without self-consistency. r²SCAN+rVV10's bare surface energies, as means over Wulff shapes, against 17 measured on oxides, nearly all by calorimetry on powders: 28% off on average (our mark is 25%), and 7 are too large in size; the changes between them are 79% off (mark 50%), and 37 of 49 go the right way. This missed our marks. The measurements disagree too: monoclinic ZrO2 has 3.45 J/m² by its heat of solution (Radha et al., 2009), and 1.93 by that of adsorbing water (Drazin and Castro, 2015). r²SCAN+rVV10's shifts of the outer atoms, against 18 from diffraction on TiO2, Al2O3, MgO and ZnO: 64% off on average (our mark is 40%), and 12 are too large in size; 16 of 18 have the right sign. This missed our marks. A search with twice the effort, from another seed, found a lower form, by over 0.02 J/m², in 0 of 40 bare films that keep their phase. The largest gain was 0.00 J/m², or 0% of their mean surface energy. The records give the forms so found, but a film with no such start may have missed as much."], "members": [{"member": "HfO2", "note": "A film that we count as having left this phase is 0.46 J/m² lower in r²SCAN+rVV10. Any faces with which it leaves its phase are passed over, so its faces needn't be those that it has at other thicknesses.", "r²SCAN+rVV10": 2.189, "r²SCAN": 1.949, "PBEsol": 1.785, "LDA": 1.996, "one-shot HSE06": 1.785, "HSE06": 1.779}, {"member": "ZrO2", "note": "A film that we count as having left this phase is 0.38 J/m² lower in r²SCAN+rVV10. Any faces with which it leaves its phase are passed over, so its faces needn't be those that it has at other thicknesses.", "r²SCAN+rVV10": 1.948, "r²SCAN": 1.726, "PBEsol": 1.569, "LDA": 1.787, "one-shot HSE06": 1.587, "HSE06": 1.584}, {"member": "Hf0.5Zr0.5O2", "note": "A film that we count as having left this phase is 0.41 J/m² lower in r²SCAN+rVV10. Any faces with which it leaves its phase are passed over, so its faces needn't be those that it has at other thicknesses.", "r²SCAN+rVV10": 2.057, "r²SCAN": 1.827, "PBEsol": 1.669, "LDA": 1.884, "one-shot HSE06": 1.678, "HSE06": 1.673}], "agreement": {"margin": 0.02, "all methods": {"on_each_member's_sign": {"agree": 3, "disagree": 0}, "on_each_pair's_order": {"agree": 3, "disagree": 0}}, "r²SCAN against r²SCAN+rVV10": {"on_each_member's_sign": {"agree": 3, "disagree": 0}, "on_each_pair's_order": {"agree": 3, "disagree": 0}, "mean_difference": -0.231, "mean_absolute_difference_as_percent_of_the_mean_size": 11.2, "mean_absolute_difference_in_changes_between_members_as_percent_of_their_mean_size": 7.5}, "PBEsol against r²SCAN+rVV10": {"on_each_member's_sign": {"agree": 3, "disagree": 0}, "on_each_pair's_order": {"agree": 3, "disagree": 0}, "mean_difference": -0.39, "mean_absolute_difference_as_percent_of_the_mean_size": 18.9, "mean_absolute_difference_in_changes_between_members_as_percent_of_their_mean_size": 10.4}, "LDA against r²SCAN+rVV10": {"on_each_member's_sign": {"agree": 3, "disagree": 0}, "on_each_pair's_order": {"agree": 3, "disagree": 0}, "mean_difference": -0.176, "mean_absolute_difference_as_percent_of_the_mean_size": 8.5, "mean_absolute_difference_in_changes_between_members_as_percent_of_their_mean_size": 13.3}, "one-shot HSE06 against r²SCAN+rVV10": {"on_each_member's_sign": {"agree": 3, "disagree": 0}, "on_each_pair's_order": {"agree": 3, "disagree": 0}, "mean_difference": -0.381, "mean_absolute_difference_as_percent_of_the_mean_size": 18.5, "mean_absolute_difference_in_changes_between_members_as_percent_of_their_mean_size": 17.8}, "HSE06 against r²SCAN+rVV10": {"on_each_member's_sign": {"agree": 3, "disagree": 0}, "on_each_pair's_order": {"agree": 3, "disagree": 0}, "mean_difference": -0.386, "mean_absolute_difference_as_percent_of_the_mean_size": 18.7, "mean_absolute_difference_in_changes_between_members_as_percent_of_their_mean_size": 19.1}}}, {"quantity": "the film's energy over the compound's usual crystal, in meV per cation", "methods_and_checks": ["Single points, in VASP unless another code is named, on r²SCAN+rVV10 structures that the learned potential PET-MAD searched, at 0 K with static nuclei. One-shot HSE06 is HSE06's energy and levels on r²SCAN+rVV10's orbitals, without self-consistency. r²SCAN+rVV10's bare surface energies, as means over Wulff shapes, against 17 measured on oxides, nearly all by calorimetry on powders: 28% off on average (our mark is 25%), and 7 are too large in size; the changes between them are 79% off (mark 50%), and 37 of 49 go the right way. This missed our marks. The measurements disagree too: monoclinic ZrO2 has 3.45 J/m² by its heat of solution (Radha et al., 2009), and 1.93 by that of adsorbing water (Drazin and Castro, 2015). r²SCAN+rVV10's shifts of the outer atoms, against 18 from diffraction on TiO2, Al2O3, MgO and ZnO: 64% off on average (our mark is 40%), and 12 are too large in size; 16 of 18 have the right sign. This missed our marks. A search with twice the effort, from another seed, found a lower form, by over 0.02 J/m², in 0 of 40 bare films that keep their phase. The largest gain was 0.00 J/m², or 0% of their mean surface energy. The records give the forms so found, but a film with no such start may have missed as much."], "members": [{"member": "HfO2", "note": "A film that we count as having left this phase is 0.46 J/m² lower in r²SCAN+rVV10. Any faces with which it leaves its phase are passed over, so its faces needn't be those that it has at other thicknesses.", "r²SCAN+rVV10": 1820.0, "r²SCAN": 1643.7, "PBEsol": 1507.1, "LDA": 1666.8, "one-shot HSE06": 1521.6, "HSE06": 1517.2}, {"member": "ZrO2", "note": "A film that we count as having left this phase is 0.38 J/m² lower in r²SCAN+rVV10. Any faces with which it leaves its phase are passed over, so its faces needn't be those that it has at other thicknesses.", "r²SCAN+rVV10": 1647.9, "r²SCAN": 1481.2, "PBEsol": 1351.5, "LDA": 1518.7, "one-shot HSE06": 1380.0, "HSE06": 1378.2}, {"member": "Hf0.5Zr0.5O2", "note": "A film that we count as having left this phase is 0.41 J/m² lower in r²SCAN+rVV10. Any faces with which it leaves its phase are passed over, so its faces needn't be those that it has at other thicknesses.", "r²SCAN+rVV10": 1724.7, "r²SCAN": 1553.1, "PBEsol": 1422.6, "LDA": 1586.5, "one-shot HSE06": 1443.8, "HSE06": 1440.6}], "agreement": {"margin": 3.0, "all methods": {"on_each_member's_sign": {"agree": 3, "disagree": 0}, "on_each_pair's_order": {"agree": 3, "disagree": 0}}, "r²SCAN against r²SCAN+rVV10": {"on_each_member's_sign": {"agree": 3, "disagree": 0}, "on_each_pair's_order": {"agree": 3, "disagree": 0}, "mean_difference": -172.0, "mean_absolute_difference_as_percent_of_the_mean_size": 9.9, "mean_absolute_difference_in_changes_between_members_as_percent_of_their_mean_size": 5.6}, "PBEsol against r²SCAN+rVV10": {"on_each_member's_sign": {"agree": 3, "disagree": 0}, "on_each_pair's_order": {"agree": 3, "disagree": 0}, "mean_difference": -304.0, "mean_absolute_difference_as_percent_of_the_mean_size": 17.6, "mean_absolute_difference_in_changes_between_members_as_percent_of_their_mean_size": 9.6}, "LDA against r²SCAN+rVV10": {"on_each_member's_sign": {"agree": 3, "disagree": 0}, "on_each_pair's_order": {"agree": 3, "disagree": 0}, "mean_difference": -140.0, "mean_absolute_difference_as_percent_of_the_mean_size": 8.1, "mean_absolute_difference_in_changes_between_members_as_percent_of_their_mean_size": 13.9}, "one-shot HSE06 against r²SCAN+rVV10": {"on_each_member's_sign": {"agree": 3, "disagree": 0}, "on_each_pair's_order": {"agree": 3, "disagree": 0}, "mean_difference": -282.0, "mean_absolute_difference_as_percent_of_the_mean_size": 16.3, "mean_absolute_difference_in_changes_between_members_as_percent_of_their_mean_size": 17.7}, "HSE06 against r²SCAN+rVV10": {"on_each_member's_sign": {"agree": 3, "disagree": 0}, "on_each_pair's_order": {"agree": 3, "disagree": 0}, "mean_difference": -286.0, "mean_absolute_difference_as_percent_of_the_mean_size": 16.5, "mean_absolute_difference_in_changes_between_members_as_percent_of_their_mean_size": 19.2}}}, {"quantity": "the film's gap, in eV", "methods_and_checks": ["Single points, in VASP unless another code is named, on r²SCAN+rVV10 structures that the learned potential PET-MAD searched, at 0 K with static nuclei. One-shot HSE06 is HSE06's energy and levels on r²SCAN+rVV10's orbitals, without self-consistency. The crystals' ionisation energies in HSE06, one-shot or self-consistent, against 9 from photoemission on oxides and GaN: 7% off on average (our mark is 10%), and 3 are too large in size; the changes between them are 71% off (mark 50%), and 24 of 27 go the right way. This missed our marks. A search with twice the effort, from another seed, found a lower form, by over 0.02 J/m², in 0 of 40 bare films that keep their phase. The largest gain was 0.00 J/m², or 0% of their mean surface energy. The records give the forms so found, but a film with no such start may have missed as much. One-shot gaps are wider than self-consistent ones by 10% in TiO2, 32% in CeO2, and within 5% of them in our other compounds that had both."], "members": [{"member": "HfO2", "note": "A film that we count as having left this phase is 0.46 J/m² lower in r²SCAN+rVV10. Any faces with which it leaves its phase are passed over, so its faces needn't be those that it has at other thicknesses.", "r²SCAN+rVV10": 4.39, "one-shot HSE06": 5.51, "HSE06": 5.4}, {"member": "ZrO2", "note": "A film that we count as having left this phase is 0.38 J/m² lower in r²SCAN+rVV10. Any faces with which it leaves its phase are passed over, so its faces needn't be those that it has at other thicknesses.", "r²SCAN+rVV10": 4.16, "one-shot HSE06": 5.3, "HSE06": 5.21}, {"member": "Hf0.5Zr0.5O2", "note": "A film that we count as having left this phase is 0.41 J/m² lower in r²SCAN+rVV10. Any faces with which it leaves its phase are passed over, so its faces needn't be those that it has at other thicknesses.", "r²SCAN+rVV10": 4.27, "one-shot HSE06": 5.41, "HSE06": 5.32}], "agreement": {"margin": 0.05, "all methods": {"on_each_member's_sign": {"agree": 3, "disagree": 0}, "on_each_pair's_order": {"agree": 3, "disagree": 0}}, "one-shot HSE06 against r²SCAN+rVV10": {"on_each_member's_sign": {"agree": 3, "disagree": 0}, "on_each_pair's_order": {"agree": 3, "disagree": 0}, "mean_difference": 1.13, "mean_absolute_difference_as_percent_of_the_mean_size": 26.5, "mean_absolute_difference_in_changes_between_members_as_percent_of_their_mean_size": 8.7}, "HSE06 against r²SCAN+rVV10": {"on_each_member's_sign": {"agree": 3, "disagree": 0}, "on_each_pair's_order": {"agree": 3, "disagree": 0}, "mean_difference": 1.04, "mean_absolute_difference_as_percent_of_the_mean_size": 24.3, "mean_absolute_difference_in_changes_between_members_as_percent_of_their_mean_size": 17.4}}}, {"quantity": "the crystal's ionisation energy through the film's faces, as their mean, in eV", "methods_and_checks": ["Single points, in VASP unless another code is named, on r²SCAN+rVV10 structures that the learned potential PET-MAD searched, at 0 K with static nuclei. One-shot HSE06 is HSE06's energy and levels on r²SCAN+rVV10's orbitals, without self-consistency. The crystals' ionisation energies in HSE06, one-shot or self-consistent, against 9 from photoemission on oxides and GaN: 7% off on average (our mark is 10%), and 3 are too large in size; the changes between them are 71% off (mark 50%), and 24 of 27 go the right way. This missed our marks. A search with twice the effort, from another seed, found a lower form, by over 0.02 J/m², in 0 of 40 bare films that keep their phase. The largest gain was 0.00 J/m², or 0% of their mean surface energy. The records give the forms so found, but a film with no such start may have missed as much. One-shot gaps are wider than self-consistent ones by 10% in TiO2, 32% in CeO2, and within 5% of them in our other compounds that had both."], "members": [{"member": "HfO2", "note": "A film that we count as having left this phase is 0.46 J/m² lower in r²SCAN+rVV10. Any faces with which it leaves its phase are passed over, so its faces needn't be those that it has at other thicknesses.", "r²SCAN+rVV10": 7.54, "one-shot HSE06": 8.3, "HSE06": 8.31}, {"member": "ZrO2", "note": "A film that we count as having left this phase is 0.38 J/m² lower in r²SCAN+rVV10. Any faces with which it leaves its phase are passed over, so its faces needn't be those that it has at other thicknesses.", "r²SCAN+rVV10": 7.29, "one-shot HSE06": 8.06, "HSE06": 8.06}, {"member": "Hf0.5Zr0.5O2", "note": "A film that we count as having left this phase is 0.41 J/m² lower in r²SCAN+rVV10. Any faces with which it leaves its phase are passed over, so its faces needn't be those that it has at other thicknesses.", "r²SCAN+rVV10": 7.38, "one-shot HSE06": 8.15, "HSE06": 8.15}], "agreement": {"margin": 0.05, "all methods": {"on_each_member's_sign": {"agree": 3, "disagree": 0}, "on_each_pair's_order": {"agree": 3, "disagree": 0}}, "one-shot HSE06 against r²SCAN+rVV10": {"on_each_member's_sign": {"agree": 3, "disagree": 0}, "on_each_pair's_order": {"agree": 3, "disagree": 0}, "mean_difference": 0.767, "mean_absolute_difference_as_percent_of_the_mean_size": 10.4, "mean_absolute_difference_in_changes_between_members_as_percent_of_their_mean_size": 4.0}, "HSE06 against r²SCAN+rVV10": {"on_each_member's_sign": {"agree": 3, "disagree": 0}, "on_each_pair's_order": {"agree": 3, "disagree": 0}, "mean_difference": 0.77, "mean_absolute_difference_as_percent_of_the_mean_size": 10.4, "mean_absolute_difference_in_changes_between_members_as_percent_of_their_mean_size": 0.0}}}, {"quantity": "the mean surface stress, in N/m", "methods_and_checks": ["Single points, in VASP unless another code is named, on r²SCAN+rVV10 structures that the learned potential PET-MAD searched, at 0 K with static nuclei. One-shot HSE06 is HSE06's energy and levels on r²SCAN+rVV10's orbitals, without self-consistency. It hasn't been checked against measurements. A search with twice the effort, from another seed, found a lower form, by over 0.02 J/m², in 0 of 40 bare films that keep their phase. The largest gain was 0.00 J/m², or 0% of their mean surface energy. The records give the forms so found, but a film with no such start may have missed as much."], "members": [{"member": "HfO2", "note": "A film that we count as having left this phase is 0.46 J/m² lower in r²SCAN+rVV10. Any faces with which it leaves its phase are passed over, so its faces needn't be those that it has at other thicknesses.", "r²SCAN+rVV10": -2.0}, {"member": "ZrO2", "note": "A film that we count as having left this phase is 0.38 J/m² lower in r²SCAN+rVV10. Any faces with which it leaves its phase are passed over, so its faces needn't be those that it has at other thicknesses.", "r²SCAN+rVV10": -1.97}, {"member": "Hf0.5Zr0.5O2", "note": "A film that we count as having left this phase is 0.41 J/m² lower in r²SCAN+rVV10. Any faces with which it leaves its phase are passed over, so its faces needn't be those that it has at other thicknesses.", "r²SCAN+rVV10": -1.98}]}]}